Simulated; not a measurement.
{"subject": "Segregation of W in place of Si to the (112)[1-10] symmetric tilt boundary of WSi2 (C11b)", "series": ["Guests in place of Si at the (112)[1-10] symmetric tilt boundary of WSi2 (C11b), in which the guest changes", "W in place of Si at the grain boundaries of WSi2 (C11b), in which the boundary changes"], "method": "Plane-wave PAW r²SCAN, at a cutoff of 330 eV, with no spin–orbit coupling, zero-point energy or entropy. The periodic cell has 168 sites and one guest for every 0.82 nm² of the boundary, 9.1 Å from its images. Its size is fixed, and its second boundary, whose atoms are held, is 14.1 Å away. The learned potential PET-MAD proposed forms at the boundary from 36 starts. r²SCAN relaxed 4 of those forms, mostly the likeliest to be lowest. The perfect crystal, in a cell of 81 sites, was searched likewise. A guest beside a vacancy wasn't tried, and a large one may lie lower there. Relaxations ran to 0.015 eV/Å, looser than the program's default, on 5 k-points with a Gaussian smearing of 0.25 eV. Each energy is a single point on 24 k-points, at a smearing of 0.15 eV, with a search for lower electronic states, extrapolated to no smearing. In those the program solves a few k-points and interpolates to the rest, which isn't its default, and the search's trials take a coarser mesh. The other cells' meshes are about as dense. The other methods are such single points on r²SCAN's lowest structures, scaled to their own volume of WSi2: PBEsol (330 eV, lengths × 0.9988) and RPBE (330 eV, lengths × 1.011). Neighbours are an element's atoms up to 1.25 times as far as its nearest. A segregation energy is a form's energy less that of the guest's lowest form in the perfect crystal, so a negative one means that the boundary binds it. Whether the guest would dissolve or precipitate isn't tested.", "known_errors": "In our tests on 6 cases in conducting compounds, twice the area moved the lowest segregation energy by 0.03 eV on average (3% of the mean size, and at most 0.05 eV), and the change in the work of separation by 0.02 eV on average (2% of the mean size, and at most 0.03 eV). Harder searches on other potentials found a form over 0.05 eV lower, in the bulk or at the boundary, in 1 of 20 random cases, and on the faces in 1 of 20. The wider cells were of NiAl, RuAl and TiN, the searches were in those, ZrN and TaN, and neither had a silicide or an antisite. In MoSi2 and WSi2 a defect's energy can converge slowly with the cell's size. So a weak binding's sign may differ at a lower coverage. For Si sites at this twin the two cells' errors mostly cancel, so the perfect crystal's usual cell is kept. ", "lab_check": "Too few measurements could be compared to pass or fail our segregation energies in conducting compounds. Against the only one, a loosely measured free energy in NiAl, r²SCAN bound the guest too strongly, by 438% of the measured size.", "clean_boundary": {"method": "r²SCAN", "crystal": "C11b", "disorientation_deg": 60.27, "energy_J_m2": 1.663, "excess_volume_A": 0.39, "work_of_separation_J_m2": 3.43, "roomiest_hole_radius_A": 2.3, "roomiest_hole_radius_in_the_bulk_A": 1.74, "repeat_in_coincidence_cells": 1, "found_by": "A search of 8,055 trials on interatomic potentials, ranked by the learned PET-MAD, varied the grains' slide, the boundary's number of atoms and its repeat, at the crystal's composition. r²SCAN relaxed the lowest candidates, and this is the lowest of those that ended soundly, or the simplest that ties with it. Another form lies within 3% of its energy."}, "in_the_perfect_crystal": [{"form": "in place of Si", "r²SCAN": {"site_without_the_guest": {"neighbours": "9 Si at a mean 2.88 Å and 5 W at a mean 2.61 Å", "Voronoi_volume_A3": 13.4}, "guest_to_neighbours_A": {"Si": [2.6, 2.65, 2.67, 2.67, 2.7, 3.16, 3.16, 3.24, 3.24], "W": [2.61, 2.62, 2.64, 2.64, 2.67]}, "guest_Voronoi_volume_A3": 13.9, "largest_move_of_the_host_A": 0.06, "guest_Bader_charge_e": 0.38}}], "at_the_boundary": [{"form": "off its site, on the plane, with one Si site left empty 1.5 Å away", "such_places_per_nm2": 9.75, "r²SCAN": {"site_without_the_guest": {"neighbours": "4 Si at a mean 2.47 Å and 4 W at a mean 2.62 Å", "Voronoi_volume_A3": 14.0}, "guest_off_that_site_A": 1.5, "guest_to_neighbours_A": {"Si": [2.41, 2.66, 2.66, 2.66, 2.66], "W": [2.6, 2.6, 3.16, 3.16]}, "guest_Voronoi_volume_A3": 16.2, "largest_move_of_the_host_A": 1.8, "guest_Bader_charge_e": 0.31, "segregation_energy_eV": -2.77}}, {"form": "in place of Si, 2.8 Å from the plane", "such_places_per_nm2": 9.75, "r²SCAN": {"site_without_the_guest": {"neighbours": "5 W at a mean 2.64 Å and 9 Si at a mean 2.86 Å", "Voronoi_volume_A3": 13.7}, "guest_off_that_site_A": 0.39, "guest_to_neighbours_A": {"Si": [2.52, 2.61, 2.72, 2.72, 2.73, 2.73, 2.97], "W": [2.59, 2.68, 2.69, 2.69, 2.97]}, "guest_Voronoi_volume_A3": 14.1, "largest_move_of_the_host_A": 0.18, "guest_Bader_charge_e": 0.27, "segregation_energy_eV": -1.5}}, {"form": "in place of Si, 1.3 Å from the plane (the roomiest site)", "such_places_per_nm2": 9.75, "r²SCAN": {"site_without_the_guest": {"neighbours": "5 W at a mean 2.66 Å and 5 Si at a mean 2.65 Å", "Voronoi_volume_A3": 14.6}, "guest_to_neighbours_A": {"W": [2.59, 2.63, 2.66, 2.66, 2.81], "Si": [2.62, 2.66, 2.66, 2.72, 2.76]}, "guest_Voronoi_volume_A3": 15.0, "largest_move_of_the_host_A": 0.07, "guest_Bader_charge_e": 0.27, "segregation_energy_eV": -1.24}}, {"form": "in place of Si, 3.6 Å from the plane (the tightest site)", "such_places_per_nm2": 9.75, "r²SCAN": {"site_without_the_guest": {"neighbours": "5 Si at a mean 2.57 Å and 5 W at a mean 2.60 Å", "Voronoi_volume_A3": 13.0}, "guest_to_neighbours_A": {"Si": [2.5, 2.6, 2.65, 2.68, 2.69, 2.97, 2.97], "W": [2.51, 2.62, 2.65, 2.65, 2.84]}, "guest_Voronoi_volume_A3": 13.6, "largest_move_of_the_host_A": 0.16, "guest_Bader_charge_e": 0.35, "segregation_energy_eV": -0.64}}], "lowest_form": {"segregation_energy_eV": {"r²SCAN": -2.77, "PBEsol": -2.68, "RPBE": -2.53}, "agreement": "The methods agree on the sign. In r²SCAN, PBEsol and RPBE the boundary binds the guest. They span 0.24 eV, or 9% of the largest."}, "cohesion": {"method": "The cell is parted at the weakest cut that was found for the clean boundary (others may be as weak) by 13 Å of vacuum, with a dipole correction, and relaxed. The change in the work of separation is the guest's energy on the faces less that in its lowest form at the boundary (Rice and Wang's measure), so a positive one strengthens it and a negative one embrittles it. This is ideal brittle parting, with no plasticity, and it matters only as far as the guest gathers there. r²SCAN relaxed 2 of the potential's forms on the faces.", "lab_check": "Too few measurements could be compared to pass or fail our changes to cohesion in conducting compounds. r²SCAN had the right sign for 0 of 2 guests that mechanical tests find to strengthen NiAl's boundaries, or for 2 of 2 with the guest left where the cut finds it. No other compound was checked.", "with_the_guest_in_its_lowest_form_on_or_just_under_either_face": {"form": "in place of Si, 1.9 Å beneath the outermost plane of a face that ends in Si", "r²SCAN": {"site_without_the_guest": {"neighbours": "5 W at a mean 2.62 Å and 4 Si at a mean 2.61 Å", "Voronoi_volume_A3": 15.5}, "guest_to_neighbours_A": {"W": [2.51, 2.62, 2.67, 2.67, 2.83], "Si": [2.61, 2.61, 2.69, 2.76]}, "guest_Voronoi_volume_A3": 16.8, "largest_move_of_the_host_A": 0.13, "guest_Bader_charge_e": 0.41, "change_in_work_function_eV": -0.07, "segregation_energy_eV": -2.59}, "change_in_work_of_separation_eV_per_guest": {"r²SCAN": 0.18, "PBEsol": 0.14, "RPBE": 0.22}, "at_this_coverage": {"r²SCAN": {"J_m2": 0.04, "percent_of_the_clean_work": 1.0}}, "agreement": "The methods agree on the sign. In r²SCAN, PBEsol and RPBE it raises the work of separation of the boundary. They span 0.08 eV, or 36% of the largest.", "on_another_form": "In PBEsol the change is that of another of r²SCAN's forms there, which lies lower in that method."}, "with_the_guest_left_where_that_cut_finds_it": {"form": "in place of Si, 1.0 Å beneath the outermost plane of a face that ends in Si, though open to the vacuum", "r²SCAN": {"site_without_the_guest": {"neighbours": "4 Si at a mean 2.50 Å and 4 W at a mean 2.62 Å", "Voronoi_volume_A3": 15.7}, "guest_off_that_site_A": 0.62, "guest_to_neighbours_A": {"Si": [2.58, 2.6, 2.63, 2.63, 3.0], "W": [2.62, 2.72, 2.72, 3.11]}, "largest_move_of_the_host_A": 0.32, "guest_Bader_charge_e": 0.31, "change_in_work_function_eV": 0.06, "segregation_energy_eV": -2.58}, "change_in_work_of_separation_eV_per_guest": {"r²SCAN": 0.19, "PBEsol": 0.14, "RPBE": 0.17}, "at_this_coverage": {"r²SCAN": {"J_m2": 0.04, "percent_of_the_clean_work": 1.1}}, "agreement": "The methods agree on the sign. In r²SCAN, PBEsol and RPBE it raises the work of this parting, which isn't the easiest. They span 0.05 eV, or 26% of the largest."}}, "structure": {"about": "The lowest form at the boundary, relaxed in r²SCAN, in Å, from the guest outwards. The boundary is normal to z.", "cell": [[9.084, 0.0, 0.0], [4.542, 9.029, 0.0], [0.0, 0.0, 28.266]], "atoms": "W 0.00 0.00 0.00; Si 0.00 -2.41 0.00; W 0.00 1.36 2.22; W 0.00 1.36 -2.22; Si -2.24 0.22 1.40; Si -2.24 0.22 -1.40; Si 2.24 0.22 -1.40; Si 2.25 0.22 1.40; W -2.41 -2.04 0.00; W 2.41 -2.04 0.00; W -2.24 2.49 0.00; W 2.24 2.49 0.00; Si 0.00 -0.94 3.41; Si 0.00 -0.94 -3.41; Si 0.00 3.54 -1.12; Si 0.00 3.54 1.13; W 0.00 -3.28 2.25; W 0.00 -3.28 -2.25; Si -2.25 -2.06 -2.76; Si -2.25 -2.06 2.76; Si 2.25 -2.06 2.76; Si 2.25 -2.06 -2.76; Si -2.28 2.45 -2.78; Si -2.28 2.45 2.78; Si 2.28 2.45 -2.78; Si 2.28 2.45 2.78; W -2.26 0.19 -4.10; W -2.26 0.19 4.10; W 2.26 0.19 -4.10; W 2.26 0.19 4.10; Si -4.54 -0.99 1.14; Si -4.54 -0.99 -1.14; Si 0.00 1.28 -4.81; Si 0.00 1.28 4.81; Si -2.30 -4.27 1.36; Si -2.30 -4.27 -1.36; Si 2.30 -4.27 1.36; Si 2.30 -4.27 -1.36; Si 0.00 3.57 -3.57; Si 0.00 3.57 3.57; W 4.54 1.30 -2.24; W 4.54 1.30 2.24; Si 0.00 -3.20 4.81; Si 0.00 -3.20 -4.81; Si 4.54 3.48 -1.13; Si 4.54 3.48 1.13; Si -4.54 -0.96 3.57; Si -4.54 -0.96 -3.57; W -4.54 -3.20 2.22; W -4.54 -3.20 -2.22; W 0.00 -0.96 -6.09; W 0.00 -0.96 6.09; Si -2.27 -2.06 -5.42; Si -2.27 -2.06 5.42; Si 2.27 -2.06 5.42; Si 2.27 -2.06 -5.42; Si -2.27 2.45 -5.43; Si -2.27 2.45 5.43; Si 2.28 2.45 -5.43; Si 2.28 2.45 5.43; W -2.27 -4.32 -4.11; W -2.27 -4.32 4.11; W 2.27 -4.32 4.11; W 2.27 -4.32 -4.11; Si 4.54 1.30 -4.77; Si 4.54 1.30 4.77; Si 4.54 3.57 -3.55; Si 4.54 3.57 3.55; W 0.00 3.56 -6.11; W 0.00 3.56 6.11; Si -2.27 0.16 -6.73; Si -2.27 0.16 6.73; Si 2.27 0.16 -6.73; Si 2.27 0.16 6.73; Si -4.54 -3.21 4.77; Si -4.54 -3.21 -4.77; Si 0.00 1.30 -7.42; Si 0.00 1.30 7.42; W -4.54 -0.95 -6.11; W -4.54 -0.95 6.11; Si 0.00 -3.21 7.42; Si 0.00 -3.21 -7.42; Si -2.27 -4.35 -6.72; Si -2.27 -4.35 6.72; Si 2.27 -4.35 -6.72; Si 2.27 -4.35 6.72; W 4.54 3.56 -6.11; W 4.54 3.56 6.11; W -2.27 -2.09 -8.03; W -2.27 -2.09 8.03; W 2.27 -2.09 8.03; W 2.27 -2.09 -8.03; W -2.27 2.42 -8.03; W -2.27 2.42 8.03; W 2.27 2.42 -8.03; W 2.27 2.42 8.03; Si 0.00 -0.97 8.70; Si 0.00 -0.98 -8.70; Si 4.54 1.30 7.42; Si 4.54 1.30 -7.42; Si -4.54 -3.21 7.42; Si -4.54 -3.21 -7.42; Si 0.00 3.54 -8.71; Si 0.00 3.54 8.72; Si -2.27 0.16 -9.38; Si -2.27 0.16 9.38; Si 2.27 0.16 -9.38; Si 2.27 0.16 9.38; Si -4.54 -0.98 -8.72; Si -4.54 -0.98 8.72; W 0.00 1.28 10.04; W 0.00 1.28 -10.04; Si 4.54 3.54 -8.71; Si 4.54 3.54 8.71; W 0.00 -3.23 -10.04; W 0.00 -3.23 10.04; Si -2.27 -4.35 9.38; Si -2.27 -4.35 -9.38; Si 2.27 -4.35 -9.38; Si 2.27 -4.35 9.38; Si -2.27 -2.09 -10.58; Si -2.27 -2.09 10.58; Si 2.27 -2.09 -10.58; Si 2.27 -2.09 10.58; Si -2.27 2.42 -10.58; Si -2.27 2.42 10.58; Si 2.27 2.42 -10.58; Si 2.27 2.42 10.58; W 4.54 1.28 10.04; W 4.54 1.28 -10.04; Si 0.00 -0.98 11.37; Si 0.00 -0.98 -11.37; W -4.54 -3.23 -10.04; W -4.54 -3.23 10.04; Si 0.00 3.53 -11.37; Si 0.00 3.53 11.37; W -2.27 0.15 -11.92; W -2.27 0.15 11.92; W 2.27 0.15 -11.92; W 2.27 0.15 11.92; Si -4.54 -0.98 11.37; Si -4.54 -0.98 -11.37; Si 4.54 3.53 11.37; Si 4.54 3.53 -11.37; Si 0.00 1.19 -12.79; Si 0.00 1.19 12.79; W -2.27 -4.36 -11.92; W -2.27 -4.36 11.92; W 2.27 -4.36 11.92; W 2.27 -4.36 -11.92; Si 0.00 -3.32 -12.79; Si 0.00 -3.32 12.79; Si -2.27 -2.05 -13.01; Si 2.27 -2.05 -13.01; Si -2.27 -2.05 13.01; Si 2.27 -2.05 13.01; Si -2.27 2.47 -13.01; Si 2.27 2.47 -13.01; Si -2.27 2.47 13.01; Si 2.27 2.47 13.01; Si 4.54 1.19 -12.79; Si 4.54 1.19 12.79; Si -4.54 -3.32 -12.79; Si -4.54 -3.32 12.79; W 0.00 -1.02 -14.13; W 0.00 3.49 -14.13; W -4.54 -1.02 -14.13; W 4.54 3.49 -14.13"}, "run_times": ["relaxations with the learned potential PET-MAD, which propose the guest's sites, 3 runs (81 to 168 atoms): 35 to 226 s each on 16 vCPUs (AMD EPYC, Intel Xeon).", "r²SCAN relaxation, 12 runs (81 to 168 atoms): 54 to 569 s each on 8 vCPUs (AMD EPYC, Intel Xeon).", "r²SCAN single point, with a search for lower electronic states, in the DFT code, 2 runs (81 atoms): 253 to 256 s each on 8 vCPUs (AMD EPYC).", "PBEsol stresses of the perfect crystal, for its lattice, in the DFT code (3 atoms): 22 s on 16 vCPUs (AMD EPYC).", "PBEsol single point, with a search for lower electronic states, in the DFT code, 2 runs (81 atoms): 115 to 151 s each on 8 vCPUs (AMD EPYC).", "RPBE stresses of the perfect crystal, for its lattice, in the DFT code (3 atoms): 25 s on 16 vCPUs (AMD EPYC).", "RPBE single point, with a search for lower electronic states, in the DFT code, 2 runs (81 atoms): 143 to 165 s each on 8 vCPUs (AMD EPYC).", "r²SCAN single point, with a search for lower electronic states, in the DFT code, 2 runs (168 atoms): 44 to 45 s each on one H100.", "r²SCAN single point, with a search for lower electronic states, in the DFT code, 6 runs (168 atoms): 31 to 50 s each on one H200.", "PBEsol single point, with a search for lower electronic states, in the DFT code, 5 runs (168 atoms): 24 to 46 s each on one H200.", "RPBE single point, with a search for lower electronic states, in the DFT code, 4 runs (168 atoms): 21 to 28 s each on one H200.", "RPBE single point, with a search for lower electronic states, in the DFT code (168 atoms): 27 s on one H100."]}